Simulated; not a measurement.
{"formula": "Fe3NiPd12", "space_group": "P4/mmm", "property": "electric field gradients and quadrupole couplings", "method": {"name": "r²SCAN", "program": "our DFT code", "known_error": "In our tests on 74 crystals, none a known magnet or with a U, 83 quadrupole couplings lay typically 10% from the measured ones, but small ones can be far off, and in four salts with nearly degenerate d orbitals Fe's Mössbauer splittings were mostly 1.6 to 3 times too large."}, "notes": ["The gradients are for atoms at rest. Vzz is the tensor's principal value of largest size. A coupling is the size of eQVzz/h, for the isotope's tabulated quadrupole moment Q (Stone, IAEA, INDC(NDS)-0833, 2021). A site's number counts its element's sites in the structure's order.", "The gradient at Ni is less sure than the known error says. In our repeats of gradients over 0.3 × 10²¹ V/m² that passed our other checks, our DFT code's and VASP's sizes differed by over a quarter at 17 of 48 sites of Ni and 12 of 44 of Ir, against 4% of all others.", "The gradients are those of the magnetic state, whose order, uneven filling of the orbitals or slight distortion can give a site a gradient or an asymmetry that the structure's symmetry forbids. Where it makes a site's atoms differ, the largest is given. An NQR line leaves out the hyperfine field of that order, which would split it.", "The remaining notes are on the crystal's structure and ground state.", "r²SCAN puts the magnetic metals Cr, Fe and Co too low in energy beside many of their compounds, so one that has been made can seem unstable, most of all where that element is among its competing phases.", "r²SCAN can give a metal moments that are too large, or that the real one lacks, and can choose the wrong order."], "caution": "Some of these results are doubtful; see the notes after them.", "structure": {"cell": {"a": 3.859, "c": 15.387}, "sites": [["Fe", "1a", 0, 0, 0], ["Fe", "2g", 0, 0, 0.2531], ["Ni", "1b", 0, 0, 0.5], ["Pd", "1c", 0.5, 0.5, 0], ["Pd", "1d", 0.5, 0.5, 0.5], ["Pd", "2h", 0.5, 0.5, 0.2501], ["Pd", "4i", 0, 0.5, 0.1252], ["Pd", "4i", 0, 0.5, 0.3746]], "relaxed_in": "r²SCAN", "starting_structure": "a calculated one from the Alexandria database"}, "values": {"sites": {"Fe1": {"Vzz_1e21_V_per_m2": 0.23, "asymmetry": 0.0}, "Fe2": {"Vzz_1e21_V_per_m2": -0.71, "asymmetry": 0.0}, "Ni": {"Vzz_1e21_V_per_m2": 6.4, "asymmetry": 0.0, "Vzz_axis": "along c", "isotope": "61Ni", "quadrupole_coupling_size_MHz": 25.1, "highest_NQR_line_MHz": 12.5}, "Pd1": {"Vzz_1e21_V_per_m2": -2.83, "asymmetry": 0.0, "isotope": "105Pd", "quadrupole_coupling_size_MHz": 45.2, "highest_NQR_line_MHz": 13.6}, "Pd2": {"Vzz_1e21_V_per_m2": -1.0, "asymmetry": 0.0, "isotope": "105Pd", "quadrupole_coupling_size_MHz": 15.9, "highest_NQR_line_MHz": 4.77}, "Pd3": {"Vzz_1e21_V_per_m2": -2.85, "asymmetry": 0.0, "isotope": "105Pd", "quadrupole_coupling_size_MHz": 45.5, "highest_NQR_line_MHz": 13.6}, "Pd4": {"Vzz_1e21_V_per_m2": -2.78, "asymmetry": 0.08, "isotope": "105Pd", "quadrupole_coupling_size_MHz": 44.3, "highest_NQR_line_MHz": 13.3}, "Pd5": {"Vzz_1e21_V_per_m2": -2.56, "asymmetry": 0.07, "isotope": "105Pd", "quadrupole_coupling_size_MHz": 40.8, "highest_NQR_line_MHz": 12.2}}}, "ground_state": {"method": "r²SCAN", "program": "our DFT code", "energy_above_hull_meV_per_atom": 32, "magnetic_order": "ferromagnetic"}, "notes_on_the_results": {"notes": ["At Ni, a coarser mesh of k-points changes the gradient by 9%.", "By Löwdin's projections, Ni's d orbitals hold 8.61 electrons, and dxy + dx²−y² − (dxz + dyz)/2 − dz² is +0.19, with z along the axis of Vzz. These counts move charge from anions to cations, so they compare only between sites with like neighbours, and to about 0.03 electron. A positive imbalance makes Vzz more positive, but uneven p orbitals, which aren't counted, often outweigh it.", "The gradient at Pd1, Pd2, Pd3, Pd4 and Pd5 is what is left of large parts that cancel. In our repeats of gradients over 0.3 × 10²¹ V/m² that passed our other checks, our DFT code's and VASP's sizes differed by over a quarter at 3 of 36 sites of Pd and 12 of 55 of Pt.", "At Fe1, Fe2, Pd1, Pd2, Pd3, Pd4 and Pd5, a coarser mesh of k-points may change the gradient by up to a quarter, or by 0.04 × 10²¹ V/m² where it is small."]}, "run_times": {"this_property": ["Our DFT code, r²SCAN single point with electric field gradients, with its SCF unconverged, 2 runs (16 atoms, 864 k-points, spin-polarised): 12 to 13 min each on 16 vCPUs (Intel Xeon).", "Our DFT code, r²SCAN single point with electric field gradients (16 atoms, 864 k-points, spin-polarised): 10 min on 32 vCPUs (Intel Xeon).", "Our DFT code, r²SCAN single point with electric field gradients (16 atoms, 392 k-points, spin-polarised): 23 min on 16 vCPUs (Intel Xeon).", "Our DFT code, r²SCAN single point, with its SCF unconverged (16 atoms, 864 k-points, spin-polarised): 7.5 min on 16 vCPUs (Intel Xeon).", "Our DFT code, r²SCAN single point (16 atoms, 864 k-points, spin-polarised): 7.4 min on 32 vCPUs (Intel Xeon).", "Together these used 24 vCPU-hours."]}}